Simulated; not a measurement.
{"formula": "CaNiSi4O10", "space_group": "P2", "property": "refractive index and optical absorption", "method": {"name": "r²SCAN+U by independent particles, moved to HSE06's gap, without excitons, local fields, phonons or spin–orbit coupling", "program": "dft", "known_error": "We have no test on magnets, and in our tests on 54 other crystals with direct gaps over 1.2 eV, it missed the refractive index measured below the gap by 3% on average."}, "notes": ["In a magnet one shift for all transitions is crude, and those within an ion's own shell, which colour many such crystals, are missing.", "The onsets share the error of HSE06's gap. In our tests on 44 magnetic insulators of 3d metals, HSE06 missed the measured gap, mostly an edge of absorption, by 0.7 eV on average, and was usually too wide.", "The remaining notes are on the crystal's structure and ground state.", "In our tests on oxides of divalent Mn or Ni, the gap in r²SCAN with a U was mostly too narrow, by up to 1.8 eV.", "r²SCAN+U can choose the wrong magnetic order, or give one to a crystal that really has none.", "With a U, an order of the d orbitals can distort a crystal far more than it really does."], "caution": "Some of these results are doubtful; see the notes after them.", "values": {"refractive_index_at_long_wavelengths": 1.62, "electronic_permittivity": 2.64, "refractive_index_at_589_nm": 1.64, "refractive_index_at_589_nm_by_polarisation": {"along b": 1.63, "at 34° from c": 1.64, "at 34° from a": 1.65}, "birefringence_at_long_wavelengths": 0.019, "birefringence_at_589_nm": 0.023, "abbe_number": 55, "onset_of_direct_absorption_at_1_per_μm_eV": 4.27, "onset_above_band_gap_eV": 0.62, "onset_of_direct_absorption_at_10_per_μm_eV": 7.2, "direct_absorption_at_589_nm_per_μm": 0, "efficiency_of_an_ideal_solar_cell_0.5_μm_thick_by_direct_absorption_percent": 0.0}, "structure": {"cell": {"a": 7.341, "b": 15.121, "c": 7.352, "beta": 90.2}, "sites": [["Ca", "1a", 0, 0, 0], ["Ca", "1a", 0, 0.4984, 0], ["Ca", "1d", 0.5, 0.0021, 0.5], ["Ca", "1d", 0.5, 0.5027, 0.5], ["Ni", "1b", 0, 0.0783, 0.5], ["Ni", "1b", 0, 0.5798, 0.5], ["Ni", "1c", 0.5, 0.4232, 0], ["Ni", "1c", 0.5, 0.9227, 0], ["Si", "2e", 0.1743, 0.3509, 0.7442], ["Si", "2e", 0.175, 0.8546, 0.2513], ["Si", "2e", 0.247, 0.8534, 0.6744], ["Si", "2e", 0.25, 0.1451, 0.8242], ["Si", "2e", 0.2508, 0.3566, 0.3243], ["Si", "2e", 0.2528, 0.648, 0.1748], ["Si", "2e", 0.3256, 0.1507, 0.2448], ["Si", "2e", 0.3258, 0.6476, 0.7513], ["O", "2e", 0.0433, 0.3747, 0.2534], ["O", "2e", 0.0445, 0.8737, 0.7531], ["O", "2e", 0.101, 0.583, 0.2505], ["O", "2e", 0.1072, 0.0759, 0.7458], ["O", "2e", 0.2016, 0.2465, 0.7775], ["O", "2e", 0.2123, 0.7518, 0.2068], ["O", "2e", 0.2407, 0.1294, 0.0446], ["O", "2e", 0.2434, 0.5818, 0.6033], ["O", "2e", 0.2454, 0.0892, 0.401], ["O", "2e", 0.2488, 0.876, 0.4564], ["O", "2e", 0.2532, 0.9218, 0.105], ["O", "2e", 0.2552, 0.4124, 0.9007], ["O", "2e", 0.2557, 0.3745, 0.5442], ["O", "2e", 0.2558, 0.6264, 0.9564], ["O", "2e", 0.288, 0.75, 0.7059], ["O", "2e", 0.3028, 0.255, 0.2824], ["O", "2e", 0.3938, 0.4255, 0.2464], ["O", "2e", 0.4004, 0.9169, 0.7546], ["O", "2e", 0.4552, 0.6277, 0.2573], ["O", "2e", 0.4576, 0.1249, 0.7573]], "relaxed_in": "r²SCAN+U (U = 2.4 eV on Ni)", "starting_structure": "a calculated one from the Alexandria database"}, "ground_state": {"method": "r²SCAN+U", "program": "dft", "energy_above_hull_meV_per_atom": 59, "magnetic_order": "ferromagnetic", "kind_of_order_is_decided_in_this_method": false}, "notes_on_the_results": {"notes": ["Every transition is moved up by 0.51 eV, which makes the least direct gap 4.10 eV, as in HSE06. The band gap in HSE06 is 3.65 eV, and without a phonon or the flip of a spin nothing is absorbed between the two.", "The transition across r²SCAN+U's least direct gap, at Γ, is forbidden or nearly so: its Kane energy 2|p|²/m is under 0.01 eV. The first transition at that point whose mean Kane energy is 1 eV or more lies 2.61 eV higher.", "Some polarisation reaches 1 per μm at 4.19 eV, but from 4.44 to 4.69 eV none does, and only at 5.92 eV do they all. The first polarisation lies at 27° from a and the last along b, 90° apart. In between, the strongest absorption falls back to 0.06 per μm, at 4.50 eV.", "A weaker band lies below the main absorption, and the onset at 1 per μm may be either's.", "The remaining notes are on the crystal's structure and ground state.", "The crystal's structure is within 0.1 Å of space group P2_12_12.", "The crystal's relaxation began in space group P4/ncc with 64 atoms in the primitive cell, and didn't keep that symmetry.", "The magnetic order is undecided, since the lowest states are too close to rank with confidence."]}, "run_times": {"this_property": ["HSE06 single point with band energies, 2 runs (64 atoms, 8 k-points, bands at 4 k-points, spin-polarised): 2.7 to 3.1 min each on 32 vCPUs (Intel Xeon).", "PBEsol+U single point, 4 runs (64 atoms, 4 k-points, spin-polarised): 39 to 90 s each on 4 vCPUs, summing to 4.1 min.", "PBEsol+U search for the lowest filling of the orbitals (64 atoms, 4 k-points, spin-polarised, light settings): 7.1 min on 16 vCPUs (Intel Xeon).", "HSE06 single point (64 atoms, 8 k-points, spin-polarised): 1.9 min on 32 vCPUs (Intel Xeon).", "r²SCAN+U single point with independent-particle optics (64 atoms, 48 k-points, 24-point k-mesh for the optics, 431 bands, k·p interpolation between the k-points, spin-polarised): 9.0 min on 16 vCPUs (Intel Xeon).", "r²SCAN+U single point with independent-particle optics (64 atoms, 48 k-points, 1 k-point for the optics, 146 empty bands, spin-polarised): 9.3 min on 16 vCPUs (Intel Xeon).", "Together these used 11 vCPU-hours."]}}